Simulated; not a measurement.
{"formula": "V6IrAl", "space_group": "Pm-3", "property": "orbital make-up of the electronic states", "method": {"name": "r²SCAN, with Löwdin's projections of the states", "program": "our DFT code", "known_error": "In our tests on 61 crystals, our DFT code and VASP agreed within 0.05 eV on a centre and 1 point on a share nine times in ten, but another choice of orbitals often changes a share by 10 to 60% of itself, and typically moves a centre by 0.1 eV, or by 0.3 for an early metal's d and 0.7 for a metal's p."}, "notes": ["Our DFT code projects the states on free atoms' orbitals, made orthogonal by Löwdin's method, and our own script averages over energy, so counts and shares are approximate.", "A shell's centre is the mean energy of the middle 80% of its filled states, over all its element's atoms, and its marks are the means around their 10% and 90% points. Its count includes its share of the bonds, so a formally empty shell has one too.", "Energies are from the Fermi level, and states are counted down to −12 eV, or −17 for V 3d and Al 3p. A shell may have gaps between its marks, so its centre is a mean and needn't be a level. Weight in a distant band can pull a mark far out, and the centre too.", "Densities of states are of both spins, and are converged to about 5%, except beside narrow peaks and in dips. Those at the Fermi level are averaged over about 0.1 eV, so beside a steep edge they take in its tail.", "The rest of the states lies in shells that aren't named, such as most elements' outer s, or in no orbital, as between the atoms. Most metals' empty p shells aren't projected on, so their neighbours' counts and shares take in part of that weight.", "These states are calculated without spin–orbit coupling, which would split Ir 5d."], "values": {"filled_shells": {"V 3d": {"electrons_per_atom": 4.0, "centre_eV": -1.7, "lower_mark_eV": -4.2, "upper_mark_eV": -0.5}, "Ir 5d": {"electrons_per_atom": 7.8, "centre_eV": -3.99, "lower_mark_eV": -4.8, "upper_mark_eV": -2.0}, "Al 3p": {"electrons_per_atom": 2.6, "centre_eV": -2.94, "lower_mark_eV": -5.2, "upper_mark_eV": -1.3}}, "states_at_the_fermi_level_per_eV_per_atom": 0.86, "mean_states_per_eV_per_atom_in_ranges_from_the_fermi_level": {"−1.5 to 0 eV": 1.19, "−0.3 to 0 eV": 0.8, "0 to 0.3 eV": 0.9, "0 to 1.5 eV": 0.9}, "shares_at_the_fermi_level_percent": {"V 3d": 84, "Ir 5d": 3, "Al 3p": 2, "the rest": 12}, "states_at_the_fermi_level_per_eV_per_atom_of_its_element": {"V 3d": 0.96, "Ir 5d": 0.2, "Al 3p": 0.11}}, "structure": {"cell": {"a": 4.76}, "sites": [["V", "6f", 0.2476, 0, 0.5], ["Ir", "1a", 0, 0, 0], ["Al", "1b", 0.5, 0.5, 0.5]], "relaxed_in": "r²SCAN", "starting_structure": "a calculated one from the Open Quantum Materials Database"}, "ground_state": {"method": "r²SCAN", "program": "our DFT code", "energy_above_hull_meV_per_atom": 30, "magnetic_order": "none"}, "notes_on_the_results": {"notes": ["Within 1.5 eV of the Fermi level the density of states, per eV and atom and averaged over about 0.1 eV, is highest (1.83) at −0.95 eV. It stays above half of that from −2.23 to −0.63 eV, which reaches beyond those 1.5 eV. Within 1.5 eV of the Fermi level it is lowest (0.35) at +1.00 eV."]}, "run_times": {"this_property": ["Our DFT code, r²SCAN single point with density of states (8 atoms, 8×8×8 k-mesh, 14×14×14 k-mesh for the density of states): 26 s on 4 vCPUs (AMD EPYC)."]}}